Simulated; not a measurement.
{"formula": "Tl2CdRuO6", "space_group": "R3", "property": "relaxed structure and formation energy", "method": {"name": "r²SCAN", "program": "our DFT code", "known_error": "On oxides and halides in our tests, it missed measured formation enthalpies by 0.07 eV per atom and volumes by 1% on average. Its competing phases and elements may have used any of our builds. Put on one zero, their energies agreed within 0.13 meV per atom in nine of ten, but about one magnetic run in fifty ended in another state."}, "notes": ["A learned potential took the relaxation's first steps, and DFT finished it. No distortion of lower symmetry was looked for, except any that an order of spins or orbitals brings, so the crystal may be unstable against one.", "The values with spin–orbit coupling rest on a further run, with no atom moved and the spins started along c. All the others leave it out. In our tests on six compounds, our DFT code and VASP differed by 0.01 eV per atom on average in the coupling's effect on the formation energy.", "The hull is built from a list of measured and predicted phases of these elements, in the same method. Most of those were relaxed by a learned potential and then loosely by DFT, which in a few left the potential's cell as it was.", "In our tests the cohesive energies of 22 transition metals missed by 0.4 eV per atom on average, and a compound carries its elements' errors in proportion.", "Without spin–orbit coupling, which lowers free atoms of Tl, Pb, Bi and Po, the cohesive energy is too high.", "The states at the Fermi level are averaged over about 0.1 eV.", "A label such as Tl1 counts that element's sites, in the structure's order.", "The formation energy is relative to hcp Tl, hcp Cd, hcp Ru and O₂ molecules.", "Our list of phases has no other structure of this formula, so none was compared.", "Without a U, r²SCAN can turn an insulating oxide or halide with moments into a metal.", "The magnetic orders were compared without spin–orbit coupling, which is strong on Ru, and can change which is lowest.", "r²SCAN can give a metal moments that are too large, or that the real one lacks, and can choose the wrong order."], "values": {"formation_energy_eV_per_atom": -0.978, "energy_above_hull_meV_per_atom": 46, "cohesive_energy_eV_per_atom": 3.84, "band_gap_eV": 0.0, "states_at_fermi_level_per_eV_per_atom": 0.09, "unenhanced_sommerfeld_coefficient_mJ_per_K2_per_mol_of_atoms": 0.21, "density_g_per_cm3": 9.1, "volume_Å3_per_atom": 13.11, "magnetic_order": "ferromagnetic", "kind_of_order_is_decided_in_this_method": true, "net_moment_μB_per_formula_unit": 2.1, "formation_energy_with_spin_orbit_eV_per_atom": -0.957, "band_gap_with_spin_orbit_eV": 0.0, "states_at_fermi_level_with_spin_orbit_per_eV_per_atom": 0.09, "dimensions_of_bonding": 3, "is_polar": true, "nearest_neighbours_Å": {"Ru–O": 1.95, "Tl–O": 2.2, "Cd–O": 2.22}, "neighbours": {"Tl1": "6 O (3 at 2.20 and 3 at 2.50 Å)", "Tl2": "6 O (3 at 2.27 and 3 at 2.52 Å)", "Cd": "6 O (3 at 2.22 and 3 at 2.39 Å) [CdO₆ octahedron, angles 83 to 103°]", "Ru": "6 O (3 at 1.95 and 3 at 1.99 Å) [RuO₆ octahedron, angles 85 to 96°]", "O1": "1 Ru at 1.95 Å, 2 Tl at 2.27 and 2.50 Å and 1 Cd at 2.39 Å", "O2": "1 Ru at 1.99 Å, 2 Tl at 2.20 and 2.52 Å and 1 Cd at 2.22 Å"}, "shortest_distances_of_other_pairs_Å": {"Tl–Ru": 3.23, "Tl–Cd": 3.26, "Cd–Ru": 3.93, "Tl–Tl": 3.95}, "lowest_mixture_of_other_formulas": [{"formula": "Tl8Ru8O27", "space_group": "P-4m2", "share_of_atoms": 0.43, "formation_energy_eV_per_atom": -1.058, "structure_is_by_analogy": true}, {"formula": "Tl2O3", "space_group": "Ia-3", "share_of_atoms": 0.3, "formation_energy_eV_per_atom": -0.783, "structure_is_from": "the Materials Project"}, {"formula": "CdO", "space_group": "Fm-3m", "share_of_atoms": 0.16, "formation_energy_eV_per_atom": -1.257, "structure_is_from": "the Materials Project"}, {"formula": "Cd2Ru2O7", "space_group": "Fd-3m", "share_of_atoms": 0.11, "formation_energy_eV_per_atom": -1.211, "structure_is_from": "the Materials Project"}], "energy_above_that_mixture_meV_per_atom": 46}, "structure": {"cell": {"a": 5.651, "c": 14.224}, "sites": [["Tl", "3a", 0, 0, 0], ["Tl", "3a", 0, 0, 0.4895], ["Cd", "3a", 0, 0, 0.2291], ["Ru", "3a", 0, 0, 0.7165], ["O", "9b", 0.0162, 0.3988, 0.4538], ["O", "9b", 0.0679, 0.6832, 0.2959]], "relaxed_in": "r²SCAN", "before_relaxation": {"source": "a calculated one from the Alexandria database", "space_group": "R3", "cell": {"a": 5.727, "c": 14.564}, "sites": [["Tl", "3a", 0, 0, 0], ["Tl", "3a", 0, 0, 0.4887], ["Cd", "3a", 0, 0, 0.2273], ["Ru", "3a", 0, 0, 0.7126], ["O", "9b", 0.0166, 0.3998, 0.4488], ["O", "9b", 0.0674, 0.6806, 0.2919]]}}, "notes_on_the_results": {"notes": ["Through its 6 O, Tl1 shares a face with 1 Cd, edges with 3 Ru, and corners with 6 Tl (Tl–O–Tl 112 to 121°) and 3 Cd. Through its 6 O, Tl2 shares a face with 1 Ru, edges with 3 Cd, and corners with 6 Tl (Tl–O–Tl 112 to 121°) and 3 Ru. Through its 6 O, Cd shares a face with 1 Tl, edges with 3 Tl, and corners with 3 Tl and 6 Ru. Through its 6 O, Ru shares a face with 1 Tl, edges with 3 Tl, and corners with 3 Tl and 6 Cd.", "Its electrons could fill whole bands, but these overlap the next by at least 0.86 eV."]}, "run_times": {"relaxation_and_ground_state": ["The learned potential PET-MAD, first guess at the structure, which DFT may not use (10 atoms): 16 s on 4 vCPUs (Intel Xeon).", "Our DFT code, r²SCAN single point, 4 runs (10 atoms): from 12 s (6×6×6 k-mesh, light settings) to 55 s (256 k-points, spin-polarised, light settings) on 4 vCPUs (Intel Xeon), summing to 1.9 min.", "Our DFT code, r²SCAN single point, 8 runs (spin-polarised): from 7 s (20 atoms, 108 k-points, light settings) to 3.6 min (40 atoms, 196 k-points) on 16 vCPUs (Intel Xeon), summing to 6.2 min.", "Our DFT code, r²SCAN relaxation, 3 runs (spin-polarised): from 34 s (20 atoms, 196 k-points, 6 steps) to 75 s (10 atoms, 7×7×7 k-mesh, 7 steps) on 16 vCPUs (Intel Xeon), summing to 2.8 min.", "Our DFT code, r²SCAN single point with band energies (10 atoms, 784 k-points, bands at 294 k-points, spin-polarised): 2.1 min on 16 vCPUs (Intel Xeon).", "Our DFT code, r²SCAN single point with density of states (10 atoms, 5×5×5 k-mesh, 10×10×10 k-mesh for the density of states, spin-polarised): 19 s on 16 vCPUs (Intel Xeon).", "Our DFT code, r²SCAN+SOC single point with density of states (10 atoms, 5×5×5 k-mesh, 10×10×10 k-mesh for the density of states): 68 s on 16 vCPUs (Intel Xeon).", "Together these used 3.5 vCPU-hours."]}}